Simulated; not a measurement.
{"step": "Ir(CH2CHCH2)3* → Ir(CH2CHCH2)2* + CH2CHCH2*", "covered_by": "CH2CHCH2*, 3 in the cell, or 1.9 a nm²", "face": "Ir(111)", "about": "Part of a network of reactions for the thermal atomic layer deposition of Ir on itself. The slab was cut from the crystal at rev-vdW-DF2's lattice (a = 3.859 Å), and is 11.1 Å thick, with its lowest 67% of atoms held. In rev-vdW-DF2's tests of this slab with Cl, CO and an adatom, a finer k-mesh than the energies' moved an energy of adsorption by up to 0.02 eV (1.0%), a wider cell (where the site was the same) by 0.05 eV (2.3%), and more held layers by 0.06 eV (2.9%), where the percentages are of those energies' mean size.", "method": "Plane-wave PAW DFT in our DFT code. rev-vdW-DF2 made the structures and vibrations, from starts that learned potentials proposed, and r²SCAN+rVV10, optB88-vdW and RPBE are single points on those structures. optB88-vdW is close kin to rev-vdW-DF2, so their agreement shows little. RPBE has no dispersion, so it binds large fragments too weakly, to the slab and to each other. A star marks what is adsorbed. Energies are electronic, with no zero-point energy unless they say so. PET-MAD ran with D3 dispersion. The slab is Ir150, with its lowest 100 atoms held, in a cell of 1.61 nm² by 32.5 Å, with a dipole correction. Its k-mesh is 2×2 shifted for structures and 3×3 shifted for energies, which are extrapolated from a Gaussian smearing of 0.2 eV. Each energy had a search for lower electronic states. rev-vdW-DF2's also tested for a magnet, and the other methods have spin only where it found one. In a bond or a structure the slab's atoms are marked (s) and the layer's (l), and z is from the slab's highest atom under the layer alone. Atoms count as bonded within 1.22 times the sum of their covalent radii plus 0.1 Å, and hollows of different stacking aren't told apart. Wavenumbers are with the slab held still, so by the reduced mass the stretch of a bond to one of its atoms is too low, by up to about half where that atom is much the lighter. The layer is held still too, so the stretch of a heavy atom's bond to one of its light atoms can be several times too low. The layer's copies are spectators, and whatever the equation names is added to them. Every structure has that same count, which stay whole on the slab but are arranged anew, and its energy is taken against the layer alone, as its own search arranged it, which needn't be the lowest way. What is added can squeeze the spectators into the rest of a small cell, which can cost more than on a wide face at this coverage. Only a metal atom that is added, bare or in a complex, may bond to spectators, and not if one of its ligands is their like. Any other bond to one counts as another species, and so as another step. Whether such a layer would form, or last at a process's temperature, isn't tested here. Each reactant and product is at its lowest found, in a cell of its own with the whole layer. But Ir(CH2CHCH2)3* was sought by landing the free molecule, so a lower form may lie behind a barrier. A path may pass through such a form, and the values still count from the given one.", "the_layer_alone_in_rev-vdW-DF2": {"copies_by_their_bonds": {"C to 1 Ir (×3)": 3}}, "search": "The learned potential PET-MAD began 32 scans, tried tops in 112 further arrangements of the spectators, and refined the lowest. DFT tried 2 of its lowest paths, and a lower one may exist. Moves between sites, of the spectators too, are taken to be faster than the step.", "known_errors": ["Against 15 barriers of small molecules on Ru, Rh, Ir and NiAl, derived from measurements (three are those of functionals that match molecular beams, one of them RPBE), the mean absolute error was 0.41 eV (46% of the mean size) in rev-vdW-DF2, 0.50 (55%) in r²SCAN+rVV10, 0.35 (39%) in optB88-vdW and 0.16 (18%) in RPBE. On average rev-vdW-DF2 put the 7 from the gas 0.56 eV (77%) too low, the 5 splittings on the surface 0.29 eV (31%) too low and the 3 recombinations 0.28 eV (22%) too high. In rev-vdW-DF2, 29 differences between them of over 0.2 eV (0.87 on average) were 58% off, and 86% had the right sign. So rev-vdW-DF2 missed our pass mark (0.2 eV and 25%, with differences under 50% off and 85% right in sign). RPBE met it. Trends between faces are barely tested. No measured case had a halogen, a precursor or a large ligand, or was on Mo or a silicide.", "In all 26 whole reactions that were checked against tabulated enthalpies (of metal halides, carbonyls and RuO₄), all four methods put the way from the gaseous precursor to the film too far uphill, by a mean 1.6 to 1.9 eV a molecule (47% to 57% of the mean size). Their spread doesn't show this error, and how it's shared among the steps is unknown.", "That check is of clean faces. Among spectators only two values were checked, water's binding among O on Ru and CO's barrier to burning among O on Rh (with 0.44 of a layer, against the measured 0.5), and the mean absolute error was 0.18 eV (20% of the mean size) in rev-vdW-DF2, 0.33 (37%) in r²SCAN+rVV10, 0.18 (21%) in optB88-vdW and 0.27 (30%) in RPBE. These are too few for a pass.", "A lower arrangement may exist. A fragment that is no step's reactant has seldom had such a start.", "Of 161 random states and tops on covered faces, a search twice as long from another seed found one lower by over 0.1 eV for 29 (18%), by 1.12 eV at most, and only a higher one for 25. It found one for 1 of the 2 that had none.", "In 14 random cases with no spin in the narrower cells, VASP's r²SCAN+rVV10 gave the saddles' heights over their two ends within 0.008 eV of this program's on average (1.0% of their mean size), and 0.04 eV at worst."], "outcome": "The top is a saddle that was converged on DFT's forces, with a negative curvature along its mode. DFT relaxations from its two sides gave the structures before and after it. Those could stop at 0.05 eV/Å, so either may be a shelf and no true minimum.", "top_above_the_reactants_eV": {"covered": {"rev-vdW-DF2": 0.6, "r²SCAN+rVV10": 0.65, "optB88-vdW": 0.56, "RPBE": 0.12, "range": "0.53 eV, 110% of their mean size (0.09 eV without RPBE)"}}, "top_above_the_free_molecule_eV": {"covered": {"rev-vdW-DF2": -0.45, "r²SCAN+rVV10": -0.76, "optB88-vdW": -0.6, "RPBE": 1.43, "range": "2.19 eV, 270% of their mean size (0.31 eV without RPBE)", "signs": "differ, but only by RPBE's"}}, "rates": {"about": "By transition-state theory, at kT/h over the highest in free energy of the top and the two sides, with no tunnelling, diffusion or count of equivalent paths. Where two fragments meet, a constant is per site, and is to be multiplied by both coverages. The adsorbate's atoms vibrate harmonically on a rigid slab, with imaginary modes and those under 50 cm⁻¹ raised to that, which understates the entropy of what is loosely bound. They leave out the layer's own vibrations and the entropy of its arrangements. The products apart have no energy here, so no rise to them is counted.", "°C": [200, 300, 400], "forward": {"rev-vdW-DF2_zero_point_change_to_the_top_eV": 0.03, "rev-vdW-DF2_prefactor_over_the_top_at_300_°C_per_s": "3.4e+13", "log10_rate_constant_per_s": {"rev-vdW-DF2": [6.8, 8.0, 8.9], "r²SCAN+rVV10": [6.3, 7.6, 8.5], "optB88-vdW": [7.2, 8.4, 9.2], "RPBE": [11.9, 12.2, 12.5], "range": [5.6, 4.6, 4.0], "range_without_RPBE": [0.9, 0.8, 0.7]}}, "from_the_gas": {"about": "Of an ideal gas that is trapped at every collision, and then either leaves or takes this step, on 15 sites a nm². It assumes a free way to where the path begins, which may be a ready hole in the layer, so the real chance may be orders of magnitude lower.", "collisions_per_site_and_s_at_10_Pa": [4500.0, 4100.0, 3800.0], "log10_chance_per_collision_if_the_way_in_is_free": {"rev-vdW-DF2": [-0.5, -1.2, -1.7], "r²SCAN+rVV10": [0.0, 0.0, -0.1], "optB88-vdW": [0.0, -0.2, -0.6], "RPBE": [-20.4, -17.7, -15.7], "range": [20.4, 17.7, 15.6], "range_without_RPBE": [0.5, 1.2, 1.6]}}}, "in_rev-vdW-DF2": {"apart": {"Ir(CH2CHCH2)3*": "C to 1 Ir (×2)"}, "along_the_path": {"before": {"eV_against_the_top_on_the_structures_mesh": -0.28, "parting_Ir1–C23_Å": 2.15, "bonded": "C to 1 Ir (×2); H to 1 Ir"}, "top": {"eV_against_the_top_on_the_structures_mesh": 0.0, "parting_Ir1–C23_Å": 2.68, "bonded": "C to 1 Ir (×3)"}, "after": {"eV_against_the_top_on_the_structures_mesh": -0.66, "parting_Ir1–C23_Å": 2.81, "bonded": "Ir to 1 Ir; C to 1 Ir (×3)"}}, "at_the_top": {"bonds_to_the_slab_Å": {"C18–Ir(s)": [2.16], "C21–Ir(s)": [2.24], "C23–Ir(s)": [2.11]}, "own_bonds_Å": {"Ir1–C2": 2.12, "Ir1–C5": 2.12, "C2–C5": 1.44, "Ir1–C7": 2.16, "C5–C7": 1.42, "Ir1–C10": 2.15, "Ir1–C13": 2.13, "C10–C13": 1.43, "Ir1–C15": 2.18, "C13–C15": 1.42, "C18–C21": 1.43, "C21–C23": 1.48, "Ir1–H24": 1.89, "C23–H24": 1.15}, "bader_charge_e": 0.21, "bader_charges_e": {"Ir1": 0.51, "C2": -0.08, "C5": -0.07, "C7": -0.16, "C10": -0.08, "C13": -0.1, "C15": -0.09, "C18": -0.09, "C21": -0.08, "C23": -0.14}, "work_function_eV": {"the_layer_alone": 4.51, "with_it": 3.54}, "wavenumbers_cm-1": "58i 34 40 46 75 88 94 124 137 157 184 204 343 351 363 379 389 398 407 422 446 531 548 585 692 733 765 774 787 792 862 888 895 907 909 917 929 934 938 945 969 989 1003 1011 1020 1142 1168 1176 1180 1196 1200 1315 1355 1367 1373 1435 1437 1442 1453 1466 2392 2982 2984 2997 2998 3002 3013 3024 3054 3065 3075 3080 3087 3087 3103", "to_the_nearest_spectators_Å": ["H11–H(l) 1.93", "H14–H(l) 1.98", "H9–H(l) 2.80"], "structure_Å": "Ir1 0.00 0.00 3.74; C2 1.01 0.10 5.60; H3 0.53 0.89 6.19; H4 1.19 -0.83 6.15; C5 1.91 0.44 4.54; H6 2.72 -0.23 4.25; C7 1.53 1.53 3.71; H8 1.03 2.40 4.16; H9 2.05 1.73 2.77; C10 -0.03 -2.15 3.83; H11 0.45 -2.68 3.00; H12 0.26 -2.49 4.83; C13 -1.35 -1.64 3.60; H14 -1.79 -1.75 2.60; C15 -1.85 -0.77 4.59; H16 -2.76 -0.19 4.39; H17 -1.66 -0.97 5.65; C18 -3.07 3.25 2.19; H19 -3.92 2.62 2.46; H20 -3.12 4.27 2.58; C21 -1.79 2.64 2.03; H22 -0.89 3.25 2.22; C23 -1.59 1.18 1.93; H24 -0.51 0.86 2.13; H25 -2.40 0.57 2.34; Ir(s) -2.70 3.22 0.06; Ir(s) -1.35 0.82 -0.14; H(l) 2.20 -2.04 2.48; H(l) -3.70 -1.42 2.21; H(l) 4.77 2.32 2.54"}}, "notes": ["Ir(CH2CHCH2)3* is bound differently on the clean face (C to 1 Ir (×2)), so the two faces' values are of unlike states.", "The clean face's top is no saddle.", "The two faces' tops are bound in unlike ways, so their difference includes a change of path.", "In RPBE the reactant lies above the free molecule at this structure, so barriers and rates from that state mean little there."], "doubts": ["The barrier to getting through the layer from the gas has no estimate here, and may be what limits this step."], "run_times": ["a search for a fragment's layers with the learned potential PET-MAD (246 atoms): 9,008 s on 16 vCPUs (AMD EPYC).", "anneals by molecular dynamics, and relaxations with a learned potential, and not DFT (174 atoms): 111 s on one shared H100.", "relaxations with a learned potential, and not DFT (174 atoms): 2 s on one shared H100.", "rev-vdW-DF2 relaxation of a slab in our DFT code, 4 runs (174 atoms): 486 to 1,056 s each on 16 vCPUs (AMD EPYC, Intel Xeon).", "a run of our DFT code that needed more memory, 3 runs (174 to 199 atoms): 350 to 851 s each on 16 vCPUs (AMD EPYC, Intel Xeon).", "rev-vdW-DF2 single point on a slab in our DFT code, with a search for lower electronic states, 3 runs (174 to 199 atoms): 725 to 834 s each on 32 vCPUs (AMD EPYC).", "a search for a fragment's poses with the learned potential PET-MAD (175 atoms): 2,022 s on 16 vCPUs (AMD EPYC).", "a search for a step's saddles with the learned potential PET-MAD, 2 runs (175 to 199 atoms): 7,666 to 10,496 s each on 16 vCPUs (AMD EPYC, Intel Xeon).", "a search for a fragment's poses among spectators with the learned potential PET-MAD (199 atoms): 1,055 s on 16 vCPUs (Intel Xeon).", "rev-vdW-DF2 search for a saddle and its ends in our DFT code, with the learned potential PET-MAD choosing the steps (199 atoms): 13,850 s on 16 vCPUs (AMD EPYC).", "r²SCAN+rVV10 single point on a slab in our DFT code, with a search for lower electronic states, 2 runs (174 to 199 atoms): 1,475 to 1,553 s each on 16 vCPUs (Intel Xeon).", "optB88-vdW single point on a slab in our DFT code, with a search for lower electronic states, 2 runs (174 to 199 atoms): 355 to 409 s each on 16 vCPUs (AMD EPYC).", "RPBE single point on a slab in our DFT code, with a search for lower electronic states, 2 runs (174 to 199 atoms): 200 to 229 s each on 16 vCPUs (AMD EPYC, Intel Xeon).", "rev-vdW-DF2 single point on a slab in our DFT code, with a search for lower electronic states (174 atoms): 146 s on 16 vCPUs (AMD EPYC).", "rev-vdW-DF2 force constants of an adsorbate by finite differences in our DFT code, 5 runs (199 atoms): 2,127 to 2,928 s each on 16 vCPUs (AMD EPYC, Intel Xeon)."]}